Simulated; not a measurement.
{"formula": "Pa2TeO8", "space_group": "C2/m", "property": "orbital make-up of the electronic states", "method": {"name": "r²SCAN, with Löwdin's projections of the states", "program": "our DFT code", "known_error": "In our tests on 61 crystals, our DFT code and VASP agreed within 0.05 eV on a centre and 1 point on a share nine times in ten, but another choice of orbitals often changes a share by 10 to 60% of itself, and typically moves a centre by 0.1 eV, or by 0.3 for an early metal's d and 0.7 for a metal's p."}, "notes": ["Our DFT code projects the states on free atoms' orbitals, made orthogonal by Löwdin's method, and our own script averages over energy, so counts and shares are approximate.", "A shell's centre is the mean energy of the middle 80% of its filled states, over all its element's atoms, and its marks are the means around their 10% and 90% points. Its count includes its share of the bonds, so a formally empty shell has one too.", "What a shell has below the lowest energy that is counted, as in the 2s bands of N, O and F, is left out, so its count can be short.", "Energies are from the valence-band top, and states are counted down to −12 eV, or −17 for Te 5s. A shell may have gaps between its marks, so its centre is a mean and needn't be a level. Weight in a distant band can pull a mark far out, and the centre too.", "In reality the 5f states of Pa are much changed by spin–orbit coupling and by correlation, which are left out, so their figures are only a rough guide.", "The shares of the highest filled and the lowest empty state are means over any states that are degenerate with them. Those within 0.3 eV can differ, since a flatter band nearby can outweigh that state.", "The rest of the states lies in shells that aren't named, such as most elements' outer s, or in no orbital, as between the atoms. Most metals' empty p shells aren't projected on, so their neighbours' counts and shares take in part of that weight.", "The d shell of Pa is wide enough to take in part of the neighbours' states, so its weight in the filled states can be too high.", "These states are calculated without spin–orbit coupling, which would split Te 5p.", "The remaining notes are on the crystal's structure and ground state.", "Few compounds of Pa have been made, so a missing competing phase is likelier than usual.", "Where empty 5f levels set the gap, that in r²SCAN can be far narrower than a hybrid functional's, and we haven't tested it against measurement."], "structure": {"cell": {"a": 9.177, "b": 7.05, "c": 4.637, "beta": 108.8}, "sites": [["Pa", "4i", 0.3361, 0, 0.6558], ["Te", "2a", 0, 0, 0], ["O", "4i", 0.1319, 0, 0.7634], ["O", "4i", 0.4229, 0, 0.2038], ["O", "8j", 0.1358, 0.1868, 0.2571]], "relaxed_in": "r²SCAN", "starting_structure": "a calculated one from the Alexandria database"}, "values": {"filled_shells": {"Pa 6d": {"electrons_per_atom": 1.5, "centre_eV": -3.35, "lower_mark_eV": -5.7, "upper_mark_eV": -1.7}, "Pa 5f": {"electrons_per_atom": 1.4, "centre_eV": -1.97, "lower_mark_eV": -4.0, "upper_mark_eV": -0.8}, "Te 5s": {"electrons_per_atom": 0.7, "centre_eV": -9.51, "lower_mark_eV": -14.7, "upper_mark_eV": -8.0}, "Te 5p": {"electrons_per_atom": 1.2, "centre_eV": -5.56, "lower_mark_eV": -6.1, "upper_mark_eV": -3.9}, "O 2p": {"electrons_per_atom": 4.7, "centre_eV": -2.3, "lower_mark_eV": -5.0, "upper_mark_eV": -0.7}}, "shares_within_0.3_eV_of_the_valence_band_top_percent": {"O 2p": 92, "Pa 5f": 4, "Pa 6d": 1, "the rest": 4}, "shares_within_0.3_eV_of_the_conduction_band_bottom_percent": {"Pa 5f": 67, "Te 5s": 13, "O 2p": 10, "Pa 6d": 6, "the rest": 4}, "shares_of_the_highest_filled_state_percent": {"O 2p": 98, "Pa 5f": 1, "the rest": 1}, "shares_of_the_lowest_empty_state_percent": {"Pa 5f": 58, "Te 5s": 17, "O 2p": 11, "Pa 6d": 7, "the rest": 6}}, "ground_state": {"method": "r²SCAN", "program": "our DFT code", "energy_above_hull_meV_per_atom": 0, "magnetic_order": "none"}, "run_times": {"this_property": ["Our DFT code, r²SCAN single point with density of states (11 atoms, 150 k-points, 1,300-point k-mesh for the density of states): 24 s on 16 vCPUs (Intel Xeon)."]}}